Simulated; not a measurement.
{"formula": "MgCdTeSe", "space_group": "I2_12_12_1", "property": "Seebeck coefficient against doping and temperature", "of": {"carriers": "holes"}, "method": {"name": "Boltzmann equation at a constant relaxation time, on r²SCAN's bands with spin–orbit coupling and without rVV10", "program": "The DFT code and BoltzTraP2 26.3.1", "known_error": "In our only tests with gaps over 1 eV in r²SCAN, on three oxides and TiCoSb, whose gaps reach 2.2 eV, it fell short of all 14 measured coefficients, typically by a third."}, "notes": ["BoltzTraP2 interpolated the bands from 173 k-points that symmetry leaves distinct, and misses further points near the edges by about 1 meV.", "Each mass is that of one parabolic band with as many holes and the same conductivity or Seebeck coefficient.", "The values without an axis are for grains of all orientations side by side.", "While one sign of carrier conducts, the coefficient depends on how the relaxation time changes with energy, and not on its length. The second set of values has scattering in proportion to the density of states, which in doped crystals missed measurements by more, nearly always falling short, and sometimes had the wrong sign.", "Doping only moves the Fermi level in the static crystal's bands, which is crude at 10²¹ per cm³. Phonon drag and polarons are left out, and whether the crystal can be so doped or so heated isn't calculated.", "The remaining notes are on the crystal's structure and ground state.", "The gap in r²SCAN+rVV10 is typically 20 to 30% too narrow, by our tests.", "With spin–orbit coupling a gap in r²SCAN+rVV10 is usually too narrow, so it needn't be nearer the real one than the gap without."], "caution": "Some of these results are doubtful; see the notes after them.", "structure": {"cell": {"a": 6.252, "b": 6.256, "c": 12.446}, "sites": [["Mg", "4c", 0, 0.25, 0.1389], ["Cd", "4c", 0, 0.25, 0.631], ["Te", "4b", 0.25, 0.0126, 0], ["Se", "4a", 0.757, 0, 0.25]], "relaxed_in": "r²SCAN+rVV10", "starting_structure": "a calculated one from the Open Quantum Materials Database"}, "values": {"net_doping_per_cm3": [1e+18, 1e+19, 1e+20, 1e+21], "seebeck_coefficient_microvolt_per_K": {"300 K": [452, 267, 140, 65], "600 K": [618, 422, 246, 118], "900 K": [704, 507, 316, 153]}, "seebeck_coefficient_with_scattering_by_density_of_states_microvolt_per_K": {"300 K": [341, 157, 50, 7], "600 K": [481, 287, 124, 36], "900 K": [570, 374, 191, 68]}, "seebeck_coefficient_by_axis_microvolt_per_K": {"a": {"300 K": [442, 257, 134, 70], "600 K": [614, 419, 247, 126], "900 K": [709, 512, 322, 162]}, "b": {"300 K": [445, 261, 137, 70], "600 K": [617, 422, 249, 126], "900 K": [710, 513, 323, 161]}, "c": {"300 K": [484, 297, 151, 51], "600 K": [623, 427, 242, 93], "900 K": [688, 490, 297, 123]}}, "conductivity_over_relaxation_time_1e18_per_ohm_m_s": {"300 K": [0.039, 0.37, 3.0, 26], "600 K": [0.03, 0.3, 2.8, 24], "900 K": [0.026, 0.26, 2.5, 22]}, "conductivity_over_relaxation_time_by_axis_1e18_per_ohm_m_s": {"a": {"300 K": [0.048, 0.44, 3.4, 29], "600 K": [0.034, 0.34, 3.2, 28], "900 K": [0.03, 0.3, 2.9, 26]}, "b": {"300 K": [0.045, 0.42, 3.3, 29], "600 K": [0.034, 0.33, 3.1, 28], "900 K": [0.029, 0.29, 2.9, 26]}, "c": {"300 K": [0.024, 0.24, 2.3, 20], "600 K": [0.022, 0.22, 2.1, 17], "900 K": [0.019, 0.18, 1.8, 14]}}, "undoped_seebeck_coefficient_microvolt_per_K": {"900 K": -630}, "undoped_seebeck_coefficient_with_scattering_by_density_of_states_microvolt_per_K": {"900 K": -919}, "undoped_seebeck_coefficient_by_axis_microvolt_per_K": {"a": {"900 K": -583}, "b": {"900 K": -574}, "c": {"900 K": -731}}, "undoped_conductivity_over_relaxation_time_1e18_per_ohm_m_s": {"900 K": 0.00017}, "undoped_conductivity_over_relaxation_time_by_axis_1e18_per_ohm_m_s": {"a": {"900 K": 0.00018}, "b": {"900 K": 0.00017}, "c": {"900 K": 0.00017}}, "undoped_carriers_of_each_sign_per_cm3": {"900 K": 1100000000000000.0}, "fermi_level_below_the_valence_band_top_eV": {"300 K": [-0.06, 0.0, 0.09, 0.26], "600 K": [-0.21, -0.09, 0.04, 0.23], "900 K": [-0.4, -0.22, -0.03, 0.2]}, "conductivity_mass_in_electron_masses": {"300 K": [0.72, 0.76, 0.94, 1.1], "600 K": [0.94, 0.95, 1.0, 1.2], "900 K": [1.1, 1.1, 1.1, 1.3]}, "seebeck_mass_in_electron_masses": {"300 K": [0.72, 0.78, 1.2, 2.2], "600 K": [1.3, 1.3, 1.5, 2.2], "900 K": [1.7, 1.7, 1.8, 2.1]}, "highest_power_factor_over_relaxation_time_1e10_W_per_m_K2_s": {"300 K": 11, "600 K": 34, "900 K": 52}, "doping_at_that_power_factor_per_cm3": {"300 K": 1e+21, "600 K": 1e+21, "900 K": 1e+21}, "seebeck_coefficient_at_that_power_factor_microvolt_per_K": {"300 K": 65, "600 K": 118, "900 K": 153}, "with_a_coefficient_of_at_least_100_microvolt_per_K": {"highest_power_factor_over_relaxation_time_1e10_W_per_m_K2_s": {"300 K": 7.8}, "doping_at_that_power_factor_per_cm3": {"300 K": 3e+20}, "seebeck_coefficient_at_that_power_factor_microvolt_per_K": {"300 K": 101}}, "gap_of_these_bands_eV": 1.63}, "ground_state": {"method": "r²SCAN+rVV10", "program": "dft", "energy_above_hull_meV_per_atom": 83, "magnetic_order": "none"}, "notes_on_the_results": {"notes": ["The bands have a gap of 1.63 eV, against a gap of 1.85 eV without spin–orbit coupling.", "Within 0.3 eV of their top, the valence bands have maxima at Γ (one valley), at Γ (one valley, 0.11 eV lower) and at the zone-boundary point k = (0.5, 0.5, 0) (2 valleys, 0.29 eV lower). Here k is in the reciprocal axes of the conventional cell. Valleys with a barrier of under 15 meV between them count as one.", "The undoped values hang on the gap, and the coefficient above all on the assumption that electrons and holes have the same relaxation time. At 900 K they hold only for a perfect crystal, since a real one's defects can outnumber so few carriers. At 900 K the coefficient can be tens of μV/K off, since the sums count no state over 18 kT from the Fermi level. At 300 and 600 K the gap is too wide for the sums to give them.", "The highest power factor is sought among the dopings of 10¹⁷ to 10²¹ per cm³ that give the coefficient the carriers' own sign, and leave the Fermi level within 0.5 eV of the gap. At 300, 600 and 900 K it is still rising at one of those limits. At 300 K its coefficient is under 100 μV/K in size, so the carriers' own conduction of heat would leave a poor thermoelectric."]}, "run_times": {"this_property": ["r²SCAN single point, 2 runs (8 atoms): 11 s (36 k-points) and 20 s (147 k-points) on 4 vCPUs (AMD EPYC).", "r²SCAN single point with band energies, 2 runs (8 atoms, 36 k-points): 17 s (bands at 4 k-points) and 35 s (bands at 76 k-points) on 4 vCPUs (AMD EPYC).", "r²SCAN+SOC single point with band energies, 3 runs (8 atoms, 36 k-points): from 26 s (bands at 32 k-points) to 44 s (bands at 104 k-points) on 16 vCPUs (Intel Xeon), summing to 99 s.", "r²SCAN+SOC single point with band energies (8 atoms, 36 k-points, bands at 5 k-points): 31 s on 4 vCPUs (Intel Xeon).", "BoltzTraP2, band interpolation and Boltzmann transport (8 atoms, 10 bands, 173 irreducible k-points): 13 s on 4 vCPUs (AMD EPYC).", "BoltzTraP2, band interpolation and search for valleys (8 atoms, 10 bands, 173 irreducible k-points): 10 s on 4 vCPUs (AMD EPYC).", "Together these used 36 vCPU-minutes."]}}